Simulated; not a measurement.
{"property": "capture of carriers at a defect's level", "host": "diamond", "formula": "C", "space_group": "Fd-3m", "defect": "Mg on a site of C next to S on a site of C", "symbol": "Mg_C–S_C", "level": "(-1/-2)", "method": "Every value is calculated by DFT, and not measured, in our plane-wave PAW DFT code. Each is under its method's name: the screened hybrid HSE06; DD-r²SCAN, which is r²SCAN with a share of 1/ε∞ = 0.173 of unscreened exact exchange; the middle-range hybrid HISS; or plain r²SCAN, whose gap is too narrow. The cell has 216 sites, on r²SCAN's lattice, with a shifted 2×2×2 k-mesh and smooth cutoffs centred on 390 eV (HSE06, DD-r²SCAN, HISS and r²SCAN). Each charge's start came from a search of many sites, shapes and spins in r²SCAN and HSE06, on an earlier build. HSE06 relaxed those starts. To find two states that a downhill path joins, one charge's structure is then given the other charge and relaxed. Each method relaxed both states at those spins, and followed each along the line through the minima, with closed shells kept unpolarised. Lower electronic states were searched for at both minima's structures, and not at the other points. The points take a looser SCF tolerance than the default, which moved a test's energy by under 0.2 meV. Where the carrier leaves its orbital on the defect, the difference of the two curves is extended as a straight line. Levels have Kumagai and Oba's correction (Phys. Rev. B 89, 195205), and count from that method's own band edges. Cross-sections follow Alkauskas, Yan and Van de Walle (Phys. Rev. B 90, 075202), on each method's anharmonic curves. All take HSE06's electron–phonon coupling with the bands within 26 meV of the edge, uncorrected for the cell's charge, and a point charge's Sommerfeld factor at HSE06's harmonic mean mass. That analysis is by our own code. There is no spin–orbit coupling, dispersion term, vibrational entropy or narrowing of the gap by vibrations.", "lab_check": {"result": "This kind missed most of the marks that were set before it was compared with measurements. Only its levels passed. The figures are HSE06's, mostly for Si, Ge and GaN, and no gate oxide or silicon nitride was checked.", "levels": "Passed in HSE06 and DD-r²SCAN, and missed in the other two. 55 of 57 were found, and missed by 0.13 eV on average (10% of the gap), and by up to 0.67. DD-r²SCAN's missed by 0.13, HISS's by 0.18 and r²SCAN's by 0.28. Differences within a host missed by 0.14 eV, which is 90% of their mean size, though those over 0.2 eV had the right sign in 93% of pairs. The only three in oxides (Ga₂O₃ and ZnO) were all about 0.4 eV too shallow (34 to 71% of their depth). HSE06's gaps of GaN and AlN are 8% too narrow, and the other hybrids' 5 to 16% too wide. Oxides' gaps may be further off.", "relaxation_energies": "Missed. 20 were too large by 0.17 eV on average (53% of the measured mean), as an offset and not a factor, and the other hybrids' were larger still. In GaN about 0.07 eV of that comes from how the measured ones are defined. Changes within a host were good to 28%, and those over 0.1 eV had the right sign in 96% of pairs. Ten phonon energies were 37% too low, largely as they leave out the ions beyond the cell.", "light": "Missed. All 16 energies were too low, by 0.45 eV on average (17%; DD-r²SCAN's missed by 12% and HISS's by 11%) and by up to 1.3 in ZnO, though changes over 0.2 eV within a host all had the right sign. Ten widths in GaN were within 11% on average, but their order was unreliable.", "cross_sections": "Missed badly. 30 of 44 got a value. The 16 that release under three times their relaxation energy were off by a median factor of 10, and by up to 10⁵. The other 14 were off by a median factor of about 6,000, and by up to 10¹⁰ or more, nearly all too low, as were all 7 at attractive centres.", "barriers": "Missed. The cross-sections' own had a value for only 11, which missed by 0.02 eV on average, or as much as their size. Of the 16 classical barriers on the curves, 8 were under 0.1 eV, and the rest were 0.12 to 2.3 eV. So a high barrier or a small cross-section here doesn't show that the real capture is slow."}, "known_error": "A random sample, of 69 levels of 25 defects, was repeated in HSE06 in a cell about twice as large, at one k-point. In gaps over 2 eV the levels moved by 0.3% of the gap on average, the relaxation energies by 1.5% of their mean and the barriers by 5% of theirs. In narrower gaps those were 1.3%, 7% and 27%, the last mostly in a few cases. Cross-sections typically moved under twofold, but at worst by over 10⁵ (in Ge). By the later, fuller set of those repeats, about one in nine distances between the minima, and one in seven Huang–Rhys factors, moved by 10% or more. Searching 26 crossings in all coordinates changed their barriers by about 20% of their mean, and lowered 5 by over 0.1 eV. In a small cell, VASP's HSE06 repeated 172 sums of the two relaxation energies to 0.3% of their mean in the wider gaps, and to 0.5% in the narrower. In one more it ended in another electronic state, and was 55% higher. A barrier that rests on an extended curve is rough. Searching 61 defects again, with three times the random moves, found a lower state at 7 of their 183 stable charges (4%).", "definitions": "Q is the mass-weighted distance along the straight line from the higher charge's minimum (x = 0) to the lower's (x = 1). A charge's relaxation energy is its energy at the other's structure above its own minimum. Its phonon energy is from the cell's curvature along Q about that minimum, and its Huang–Rhys factor counts the phonons in its relaxation. A barrier on the curves is the least classical energy at which the two states meet, with the carrier at its band's edge. Tunnelling or a crossing off the line can make a real activation energy far lower, and a repulsive centre's field adds to it. Marcus's is (released − λ)²/4λ, for the mean relaxation energy λ, where the two are within twofold. A capture is inverted if it releases more than the final charge's relaxation energy. Light's energies are vertical ones, between the level and that band's edge. They're given where they lie in the gap and both charges keep the carrier on the defect, and don't show that it glows. A width is at half height, for a Gaussian. It takes one vibration along the line for all those in the cell, and so is narrower than they would give wherever soft and stiff ones both take part. A cross-section is for direct capture by many phonons alone, into one final structure, and is the coefficient over √(3kT/m), with the density-of-states mass. It leaves out capture through excited or hydrogen-like states, other vibrations, Auger capture and light, so a real one can be far larger. The carrier is taken to be in its band, though many oxides trap holes by themselves. A host's atom between the sites, with an empty site beside it, has sometimes just swung aside by about 1 Å, with its bonds whole. A small v is a vacancy.", "notes_with_values_in_HSE06_unless_they_name_another_method": ["Some of these results are doubtful; see the notes after them."], "band_gap_eV": {"HSE06": 5.29, "DD-r²SCAN": 5.59, "HISS": 6.02, "r²SCAN": 4.36}, "level_above_valence_band_eV": {"HSE06": 4.75, "DD-r²SCAN": 4.94, "HISS": 5.16, "r²SCAN": 4.28}, "distance_between_the_minima_u½Å": {"HSE06": 1.42, "DD-r²SCAN": 1.42, "HISS": 1.47, "r²SCAN": 1.4}, "longest_move_of_an_atom_Å": {"HSE06": 0.23, "DD-r²SCAN": 0.23, "HISS": 0.22, "r²SCAN": 0.23}, "states": [{"charge": -1, "net_spin_μB": 1, "structure_in_HSE06": "One Mg lies 0.92 Å from a 4-fold site of C, with 9 C at 1.79 to 2.32 Å and 1 S at 2.19 Å. One S lies on a 4-fold site of C, with 4 C at 1.75 to 2.13 Å and 1 Mg at 2.19 Å. Those two atoms are 2.19 Å apart. Of the host's other atoms, these have drawn apart: C–C from 1.54 to 2.21 Å.", "relaxation_energy_eV": {"HSE06": 0.63, "DD-r²SCAN": 0.66, "HISS": 0.69, "r²SCAN": 0.6}, "phonon_energy_meV": {"HSE06": 51, "DD-r²SCAN": 53, "HISS": 54, "r²SCAN": 49}, "Huang_Rhys_factor": {"HSE06": 12.0, "DD-r²SCAN": 12.0, "HISS": 13.0, "r²SCAN": 12.0}}, {"charge": -2, "net_spin_μB": 0, "structure_in_HSE06": "One Mg lies 0.99 Å from a 4-fold site of C, with 9 C at 1.81 to 2.34 Å and 1 S at 2.19 Å. One S lies 0.38 Å from a 4-fold site of C, with 4 C at 1.75 to 1.95 Å and 1 Mg at 2.19 Å. Those two atoms are 2.19 Å apart. Of the host's other atoms, these have drawn apart: C–C from 1.54 to 2.50 Å.", "relaxation_energy_eV": {"HSE06": 0.75, "DD-r²SCAN": 0.75, "HISS": 0.88, "r²SCAN": 0.61}, "phonon_energy_meV": {"HSE06": 67, "DD-r²SCAN": 67, "HISS": 70, "r²SCAN": 63}, "Huang_Rhys_factor": {"HSE06": 11.0, "DD-r²SCAN": 11.0, "HISS": 12.0, "r²SCAN": 9.6}}], "electron_capture": {"reaction": "Mg_C–S_C(-1) + e⁻ → Mg_C–S_C(-2)", "centre": "repulsive", "energy_released_eV": {"HSE06": 0.54, "DD-r²SCAN": 0.64, "HISS": 0.85, "r²SCAN": 0.08}, "barrier_on_the_curves_eV": {"HSE06": 0.02, "DD-r²SCAN": 0.0, "HISS": 0.0}, "Marcus's_barrier_eV": {"HSE06": 0.01, "DD-r²SCAN": 0.0, "HISS": 0.0, "r²SCAN": 0.11}, "absorbed_light_that_frees_the_carrier_eV": {"HSE06": 1.17, "DD-r²SCAN": 1.3, "HISS": 1.54, "r²SCAN": 0.68}, "direct_multiphonon_cross_section_at_300_K_cm²": {"HSE06": 1.3e-18, "DD-r²SCAN": 2.2e-18, "HISS": 2.5e-18, "r²SCAN": 1.4e-20}, "its_range_among_the_hybrids_in_decades": 0.3, "in_HSE06": {"coupling_eV_per_u½Å": 0.04, "coupling_taken_at": "Mg_C–S_C(-2)", "Sommerfeld_factor_at_300_K": 0.00065, "coefficient_at_300_K_cm³_per_s": 2.2e-11, "cross_section_cm²": {"150 K": 1.5e-19, "450 K": 3.3e-18}, "its_activation_energy_near_300_K_eV": 0.07}}, "hole_capture": {"reaction": "Mg_C–S_C(-2) + h⁺ → Mg_C–S_C(-1)", "centre": "attractive", "energy_released_eV": {"HSE06": 4.75, "DD-r²SCAN": 4.94, "HISS": 5.16, "r²SCAN": 4.28}, "barrier_rests_on_an_extended_curve_in": "HSE06, DD-r²SCAN, HISS and r²SCAN", "barrier_on_the_curves_eV": {"HSE06": "over 2.5", "DD-r²SCAN": "over 2.5", "HISS": "over 2.5", "r²SCAN": "over 2.5"}, "Marcus's_barrier_eV": {"HSE06": "over 2.5", "DD-r²SCAN": "over 2.5", "HISS": "over 2.5", "r²SCAN": "over 2.5"}, "emitted_light_eV": {"HSE06": 4.12, "DD-r²SCAN": 4.29, "HISS": 4.48, "r²SCAN": 3.67}, "its_width_at_0_K_eV": {"HSE06": 0.35, "DD-r²SCAN": 0.36, "HISS": 0.35, "r²SCAN": 0.38}, "doubts_on_the_cross_section": "In HSE06 the capture releases over three times its relaxation energy, where one vibration gives far too little, and other routes usually take over. An attractive centre often captures much faster through its hydrogen-like states.", "direct_multiphonon_cross_section_at_300_K_cm²": {"HSE06": "under 1e-24", "DD-r²SCAN": "under 1e-24", "HISS": "under 1e-24", "r²SCAN": "under 1e-24"}, "in_HSE06": {"coupling_eV_per_u½Å": 0.03, "coupling_taken_at": "Mg_C–S_C(-1)", "Sommerfeld_factor_at_300_K": 32.0}}, "agreement_between_methods": {"the_level_lies": {"in the gap's upper half": "HSE06, DD-r²SCAN, HISS and r²SCAN"}, "the_lower_barrier_on_the_curves_is": {"the electron's": "HSE06, DD-r²SCAN, HISS and r²SCAN"}, "the_electron's_capture_is": {"not inverted": "HSE06, DD-r²SCAN, HISS and r²SCAN"}, "the_hole's_capture_is": {"inverted": "HSE06, DD-r²SCAN, HISS and r²SCAN"}, "range_of_λ_among_the_hybrids_as_percent_of_its_mean": 13}, "atoms_in_HSE06": {"orbital_that_takes_the_carrier": "By Löwdin's projections at x = 0.5 and one k-point, which can make like atoms differ, it has 38% on C3 (mostly p) and 25% on C7 (mostly p), and 4% on the half of the atoms that is furthest from the defect.", "bonds_and_near_distances_that_change_most_Å_from_-1_to_-2": ["C3–S1 2.135 → 1.804", "C3–C7 2.21 → 2.50", "C4–S1 1.807 → 1.955", "C7–Mg1 1.918 → 1.867", "C8–Mg1 2.221 → 2.172", "C9–Mg1 2.221 → 2.172", "C6–Mg1 1.837 → 1.869"], "columns": "atom | place at x = 0, in Å from the defect's middle | move to x = 1, in Å | moments at x = 0 and 1, in μB", "nearest_atoms": ["Mg1 | 0.65 -0.65 0.60 | 0.07 -0.07 -0.04 | 0.04 0.00", "S1 | -0.65 0.65 -0.60 | 0.09 -0.09 -0.08 | 0.05 0.00", "C1 | -1.78 -0.15 -1.67 | -0.01 -0.01 -0.02 | 0.01 0.00", "C2 | 0.15 1.78 -1.67 | 0.01 0.01 -0.02 | 0.01 0.00", "C3 | 0.81 -0.81 -1.18 | -0.15 0.15 -0.07 | 0.30 0.00", "C4 | -1.78 1.78 0.22 | 0.00 0.00 -0.01 | 0.01 0.00", "C5 | -1.03 -1.10 1.21 | 0.03 0.01 -0.01 | 0.01 0.00", "C6 | 1.10 1.03 1.21 | -0.01 -0.03 -0.01 | 0.01 0.00", "C7 | 1.98 -1.98 0.29 | 0.04 -0.04 0.05 | 0.21 0.00", "C8 | 0.98 -2.78 1.10 | 0.02 -0.01 0.02 | 0.01 0.00", "C9 | 2.78 -0.98 1.10 | 0.01 -0.02 0.02 | 0.01 0.00"]}, "curves_in_HSE06": {"columns": "x | Q in u½Å | the cell's energy in eV above its own minimum, of Mg_C–S_C(-1) | of Mg_C–S_C(-2). Brackets mark a point that the curve leaves out, as one charge's electrons are changing their state there or before it, and a dash one that wasn't obtained.", "points": ["-2.93 | -4.17 | (4.984) | –", "-1.62 | -2.30 | (0.735) | (2.432)", "-0.98 | -1.39 | 0.569 | (2.129)", "-0.47 | -0.67 | 0.140 | 1.404", "0.00 | 0.00 | 0.000 | 0.748", "0.25 | 0.36 | 0.039 | 0.455", "0.50 | 0.71 | 0.158 | 0.221", "0.75 | 1.07 | 0.356 | 0.061", "1.00 | 1.42 | 0.631 | 0.000", "1.39 | 1.98 | (0.996) | 0.197", "1.66 | 2.36 | – | 0.650", "1.92 | 2.72 | – | 1.455", "2.15 | 3.06 | – | 2.663"]}, "host_crystal": {"primitive_cell_Å": ["0.0000 1.7799 -1.7799", "-1.7799 -1.7799 0.0000", "0.0000 1.7799 1.7799"], "supercell_matrix": [[-3, 0, 3], [-3, 0, -3], [-3, -6, -3]], "nearest_image_Å": 10.7, "means_over_directions_in_r²SCAN": {"optical_permittivity": 5.78, "static_permittivity": 5.78}, "masses_of_one_band_and_valley_in_HSE06": {"electron": {"density_of_states": 0.48, "harmonic_mean": 0.37}, "hole": {"density_of_states": 0.61, "harmonic_mean": 0.33}}}, "notes_on_the_results": {"notes_with_values_in_HSE06_unless_they_name_another_method": ["This Mg_C–S_C(-1) lies 0.50 eV above the lowest that was found at that charge, and so is metastable. The level between the two charges' lowest states is at 5.25 eV from the valence band's edge."]}, "run_times": ["HSE06 relaxation and search for lower electronic states in our DFT code, 4 runs (216 atoms): 23 to 32 s each on one H100.", "HSE06 in our DFT code: both charges' relaxations, the points of both curves, and the searches for lower electronic states (216 atoms): 161 s on one H100.", "HSE06 relaxation of the perfect supercell, and band edges in the primitive cell, in our DFT code (216 atoms): 9 s on one H200.", "HSE06 electron–phonon couplings with the band edges in our DFT code (216 atoms): 109 s on one H100.", "DD-r²SCAN in our DFT code: both charges' relaxations, the points of both curves, and the searches for lower electronic states (216 atoms): 212 s on one H100.", "DD-r²SCAN relaxation of the perfect supercell, and band edges in the primitive cell, in our DFT code (216 atoms): 15 s on one H200.", "HISS in our DFT code: both charges' relaxations, the points of both curves, and the searches for lower electronic states (216 atoms): 209 s on one H100.", "HISS relaxation of the perfect supercell, and band edges in the primitive cell, in our DFT code (216 atoms): 27 s on one H200.", "r²SCAN in our DFT code: both charges' relaxations, the points of both curves, and the searches for lower electronic states (216 atoms): 823 s on 32 vCPUs (Intel Xeon 6975P-C).", "r²SCAN relaxation of the perfect supercell, and band edges in the primitive cell, in our DFT code (216 atoms): 27 s on 32 vCPUs (Intel Xeon)."]}